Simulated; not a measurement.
{"formula": "LaNi4Si4", "space_group": "I4/m", "property": "optical response and colour of a metal", "method": {"name": "r²SCAN", "program": "dft", "known_error": "In our tests on 21 metals, its reflectance near 633 nm missed the measured one by 4 percentage points in the median, but by 19 to 28 in copper, TiN and AuAl₂, and in an earlier test by 38 in VN."}, "notes": ["The spectrum is that of independent particles, without local fields or spin–orbit coupling. The free electrons' damping isn't calculated, but taken as 0.1 eV. The transitions between bands are smeared by 0.1 eV, and their lifetimes, which would smooth peaks and dips, are left out.", "A reflectance is a flat surface's at normal incidence, and the colour is that of its mirror reflection in daylight. They and ε are means over polarisations. The film is free-standing and has that mean ε, and the sunlight is AM1.5G. The sphere is far smaller than the wavelength, and a value for a range is a mean over photon energy.", "r²SCAN misplaces the f levels of La, so the transitions from or to them are unreliable.", "The lowest plasmon is taken as the first energy at which ε₁ rises through zero with an ε₂ under 2, or under 5 if that zero is sharp. The strongest peak of energy loss can lie far higher. Over 8 eV ε₁ often grazes zero, so the plasmon can be many eV wide, and another zero could have counted. Its energy hasn't been tested against measurement."], "values": {"unscreened_plasma_energy_of_free_electrons_eV": 3.0, "least_unscreened_plasma_energy_over_polarisations_eV": 2.89, "polarisation_of_plasmon_and_onset": "none, as they are those of the mean ε", "lowest_plasmon_eV": 16.09, "interband_onset_eV": null, "reflectance_percent": {"450 nm": 51, "550 nm": 52, "633 nm": 55, "650 nm": 55}, "permittivity_at_633_nm": {"ε1": 6.7, "ε2": 26}, "interband_ε2": {"0.5 eV": 32, "0.75 eV": 26, "1 eV": 17, "1.25 eV": 17, "1.5 eV": 17, "2 eV": 25, "3 eV": 15, "5 eV": 11}, "colour_CIELAB": {"L*": 77, "a*": 3, "b*": 2, "C*": 3}, "sunlight_absorbed_by_an_opaque_piece_percent": 49, "daylight_through_a_10_nm_film_percent": 21, "width_of_hyperbolic_range_eV": 0.0, "absorption_of_a_small_sphere_in_water_um2_per_um3": {"400 to 700 nm": 13, "700 to 1350 nm": 4.3}, "mean_interband_ε2_from_800_to_2500_nm": 20}, "structure": {"cell": {"a": 7.859, "c": 4.297}, "sites": [["La", "2a", 0, 0, 0], ["Ni", "8h", 0.1867, 0.326, 0], ["Si", "8h", 0.1218, 0.6085, 0]], "relaxed_in": "r²SCAN", "starting_structure": "a calculated one from the Alexandria database"}, "ground_state": {"method": "r²SCAN", "program": "dft", "energy_above_hull_meV_per_atom": 74, "magnetic_order": "none"}, "notes_on_the_results": {"notes": ["The free electrons' plasma energy is 3.00 eV (3.0 across c and 2.9 along c). The mean ε₁ first rises through zero at 0.63 eV, but with an ε₂ of 30 that is too damped to count as a plasmon. The lowest zero that is sharp, or has little loss, is the plasmon at 16.09 eV.", "Up to 8 eV, the mean ε₂ of the transitions between bands has a local peak of 27 at 1.9 eV. It is already over 1 at 0.3 eV, the lowest energy that is looked at, so no onset is given. A clear window, in which it stays under 1 just above the plasmon, is looked for only where the plasmon lies under 5 eV.", "The absorption of a small sphere of it in water has no strong, clear peak between 0.5 and 5 eV, but rises to 42 μm² per μm³ by 5 eV. The sphere's plasmon needs ε₁ near −3.5 and a small ε₂.", "From 4.75 eV to 6.01 eV, ε₁ is negative for one polarisation and positive for another, and that is the widest of several such stretches. But to count as hyperbolic it has to be larger in size than ε₂ in both, and no such range is 0.05 eV wide. Within that stretch it comes nearest at 4.88 eV, where ε is 2.0 + 9.3i across c and −3.3 + 15i along c."]}, "run_times": {"this_property": ["r²SCAN single point with independent-particle optics (9 atoms, 500 k-points, 250-point k-mesh for the optics, 124 bands, k·p interpolation between the k-points): 1.9 min on 4 vCPUs (Intel Xeon)."]}}